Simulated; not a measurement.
{"formula": "Rb3U2O7", "space_group": "Cmcm", "property": "effective masses", "method": {"name": "r²SCAN+U without spin–orbit coupling or phonons, as the bare bands' conductivity masses, averaged over each edge's carriers at 300 K", "program": "The DFT code and BoltzTraP2 26.3.1"}, "notes": ["A carrier's mass is the harmonic mean over directions.", "The distance to the next band is the least at one k-point, among the states within 0.1 eV of the edge.", "A density-of-states mass is that of one band with both spins which would hold as many carriers.", "The moments are held in their order, which a real crystal may have lost at 300 K. Another order, even of nearly the same energy, can halve or double a heavy mass.", "Values are capped at 50 mₑ. A heavier mass is only rough, and the interpolation's noise can make it far too light.", "These masses can depend strongly on the U, and with the same U two codes differed by a quarter in one of our tests. Real carriers in such a crystal may hop as small polarons, which are left out.", "In reality an actinide's 5f bands are much changed by spin–orbit coupling and by correlation, which are left out, so the figures for any edge that is made of them are only a rough guide.", "Coordinates of k are in the reciprocal axes of the conventional cell.", "The remaining notes are on the crystal's structure and ground state.", "The ground state's moments on uranium are the spins alone, without the orbital moments that spin–orbit coupling brings. The real moments on uranium, and their order, may be quite different, or they may vanish.", "In our tests on UO₂, CeO₂ and CeF₃, the gap in r²SCAN+U was about 1 to 3 eV too narrow (against the measured gaps in Chen and Kaltsoyannis, J. Phys. Chem. C 126, 11426, 2022; Lukens et al., Chemical Science, 2023; and Itoh et al., Journal of Luminescence, 2009).", "With spin–orbit coupling a gap in r²SCAN+U is usually too narrow, so it needn't be nearer the real one than the gap without.", "r²SCAN+U can choose the wrong magnetic order, or give one to a crystal that really has none.", "With a U, an order of the f orbitals can distort a crystal far more than it really does."], "caution": "Some of these results are doubtful; see the notes after them.", "values": {"electron_mass_mₑ": "over 50", "electron_masses_by_direction_mₑ": {"along c": "over 50", "along a": "over 50", "along b": "over 50"}, "electron_density_of_states_mass_mₑ": 31, "effective_density_of_conduction_states_at_300_K_per_cm3": 4.4e+21, "conduction_bottom_at": "zone-boundary point k = (0, 1, 0)", "distance_to_the_next_conduction_band_of_its_spin_eV": 0.0, "distance_to_the_conduction_bottom_of_the_other_spin_eV": 0.04, "hole_mass_mₑ": "over 50", "hole_masses_by_direction_mₑ": {"along c": "over 50", "along a": "over 50", "along b": "over 50"}, "hole_density_of_states_mass_mₑ": 29, "effective_density_of_valence_states_at_300_K_per_cm3": 4e+21, "valence_top_at": "zone-boundary point k = (0.5, 0.5, 0.5)", "distance_to_the_next_valence_band_of_its_spin_eV": 0.0, "distance_to_the_valence_top_of_the_other_spin_eV": 0.86}, "structure": {"cell": {"a": 6.144, "b": 22.724, "c": 6.144}, "sites": [["Rb", "4c", 0, 0.0583, 0.25], ["Rb", "4c", 0, 0.25, 0.25], ["Rb", "4c", 0, 0.4414, 0.25], ["U", "4c", 0, 0.6554, 0.25], ["U", "4c", 0, 0.8458, 0.25], ["O", "4c", 0, 0.5698, 0.25], ["O", "4c", 0, 0.7472, 0.25], ["O", "4c", 0, 0.9323, 0.25], ["O", "16h", 0.2458, 0.344, 0.5039]], "relaxed_in": "r²SCAN+U (U = 1 eV on uranium)", "starting_structure": "a calculated one from the Alexandria database"}, "ground_state": {"method": "r²SCAN+U", "program": "dft", "energy_above_hull_meV_per_atom": 27, "magnetic_order": "ferromagnetic"}, "notes_on_the_results": {"notes": ["Electrons, whose edge lies at the zone-boundary point k = (0, 1, 0): 1600 mₑ along c, 1900 along a and 27000 along b, with a harmonic mean of 2500. Their density-of-states mass, that of one band with both spins which would hold as many carriers as all their valleys do, is 31.4 mₑ. At the edge's own wavevector, the next band of its spin lies 0.01 eV higher. Among the states within 0.1 eV of the edge, that vertical distance falls to zero. The other spin's edge lies about 0.04 eV higher.", "Holes, whose edge lies at the zone-boundary point k = (0.5, 0.5, 0.5): 1800 mₑ along c, 1800 along a and over 100000 along b, with a harmonic mean of 2600. Their density-of-states mass, that of one band with both spins which would hold as many carriers as all their valleys do, is 29.2 mₑ. Two bands of one spin meet at the edge, to within 5 meV. The other spin's edge lies about 0.86 eV lower.", "The gap of these bands, 1.42 eV, is well under HSE06's, 2.85, so their edges may be other states than the real ones, or have other shapes.", "The remaining notes are on the crystal's structure and ground state.", "The crystal's relaxation began in space group I4/mmm with 12 atoms in the primitive cell, and didn't keep that symmetry."], "on_the_method": {"known_error": "We have no test on magnets or on bands as narrow as its electrons' and holes', whose masses depend strongly on the functional and the U, and whose real carriers often hop as small polarons."}}, "run_times": {"this_property": ["r²SCAN+U single point with band energies, 4 runs (24 atoms, 100 k-points, spin-polarised): from 42 s (bands at 35 k-points) to 4.0 min (bands at 320 k-points) on 16 vCPUs, summing to 8.4 min.", "BoltzTraP2, band interpolation and Boltzmann transport (24 atoms, 14 bands, 35 irreducible k-points): 5 s on 4 vCPUs (AMD EPYC).", "Together these used 2.3 vCPU-hours."]}}